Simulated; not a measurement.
{"material": "amorphous Hf₀.₉Si₀.₁O₂ on monolayer WSe₂", "family": "amorphous insulators on monolayer channels", "design": {"channel": "WSe2", "host": "Hf", "guest": "Si", "share": 0.1, "nitrogen": 0}, "what": "one periodic stack of amorphous Hf₀.₉Si₀.₁O₂ and monolayer WSe₂, with two interfaces", "formula": "Hf36W12H8O84Se24Si4", "method": "A stack is periodic, with one perfect trigonal prismatic sheet of 12 formula units between the two faces of a film of the insulator. The film was melted and quenched alone by the learned potential PET-MAD, with every mass set to 25 u, and four hydrogens on each face, which extra anions balance (two H₂O in an oxide). Restraints kept it within 21 Å, the anions apart, and each hydrogen on an anion near its face. That potential, with D3's dispersion, laid the sheet on the film and set the stack's height. Then r²SCAN+rVV10 relaxed its atoms for up to about eight steps at Γ, and r²SCAN at one other k-point lined up the sheet and the film's middle by the potentials at their atoms. The insulator's edges are medians over 6 cells of the glass alone, which PET-MAD quenched and r²SCAN relaxed. They are from PBE0 with 1/ε∞ of exact exchange, in one snapshot of PET-MAD's zero-point and 300 K vibrations. The sheet is cut from the 2H crystal, as r²SCAN+rVV10 relaxes that. Its edges are the free sheet's in HSE06, each moved as spin–orbit coupling moves r²SCAN's. The code is our DFT code, but for the crystal, the spin–orbit shifts and the glass's ε∞, which are VASP's.", "check_against_measurements": {"summary": "This method failed its check, against 20 barriers for holes by photoemission on MoS₂ and WS₂ of one or more layers. A change of insulator was 1.31 eV off (root mean square), where 0.5 was allowed and predicting no change gives 1.28. The values were 1.0 eV off, and the worst, one each of TiO₂ and ZnO, 2.5 eV. Three changes of channel on silica were 0.95 eV off, against 0.57. Six conduction edges by internal photoemission were from 0.4 eV too low to 1.4 eV too high. These figures are from before hydrogen was tethered to the anions in the melt. The channel's gap, which the barrier for electrons subtracts, is unchecked, as are the density, the permittivity and the bonds.", "properties": {}}, "caveats": ["The barriers rest on the dipoles of the film's faces, which the potential and the assumed amount of hydrogen set, and the standard errors leave that out. The potential feels no long-range field, and nothing keeps a film unpolarised. So a stack's barriers are for the film's middle, between faces whose own can differ by 2 eV. An insulator that is grown on a sheet may meet it quite differently, and its screening of the sheet's gap isn't included.", "A stack has a gap if r²SCAN gives it over 0.3 eV at its one k-point. The others are averaged in, and the mean is unsound if they are the majority.", "By our own rule, a cell is partly crystallised if its cations' strongest Bragg peak is over half a perfect crystal's. Glassy ones have 0.15 to 0.4 of it, and some lie between.", "The hybrid's gaps of these glasses can miss those of real films by about 2 eV either way. Silica's is 9.9 eV against a measured 8.9 (Afanas'ev and Stesmans, 2000).", "The quick quench leaves defects in some films, such as molecules of water, or silicon with under four anions."], "this_stack": {"electron_barrier_ev": 1.373, "hole_barrier_ev": 3.345, "r2scan_gap_at_one_k_point_ev": 2.301}, "mean_of_all_stacks": {"electron_barrier_ev": 1.733, "hole_barrier_ev": 2.984, "percent_with_a_gap": 100.0}, "partly_crystallised": false, "strongest_bragg_peak_of_the_cations": 0.307, "closest_pair_across_without_hydrogen": {"atoms": "Se–O", "angstrom": 3.02}, "hydrogens_on_no_anion": 0, "quench_ps": 13.8, "structure_from_learned_potential": {"lattice_angstrom": [[11.424, 0.0, 0.0], [-5.712, 9.894, 0.0], [0.0, 0.0, 23.415]], "sites_fractional": [["W", 0.1592, 0.681, 0.0757], ["Se", 0.8269, 0.3483, 0.0052], ["Se", 0.8272, 0.3481, 0.1476], ["W", 0.3263, 0.0147, 0.0755], ["Se", 0.9916, 0.6823, 0.0065], ["Se", 0.9939, 0.6824, 0.1473], ["W", 0.1592, 0.1817, 0.0749], ["Se", 0.8282, 0.8492, 0.0051], ["Se", 0.8259, 0.8473, 0.1466], ["W", 0.3263, 0.5146, 0.0752], ["Se", 0.9925, 0.1815, 0.0042], ["Se", 0.9938, 0.1813, 0.147], ["W", 0.4947, 0.8482, 0.075], ["Se", 0.159, 0.5138, 0.0048], ["Se", 0.1597, 0.5149, 0.1461], ["W", 0.4941, 0.3484, 0.0757], ["Se", 0.1602, 0.0147, 0.0043], ["Se", 0.1605, 0.0172, 0.146], ["W", 0.6604, 0.6817, 0.0754], ["Se", 0.3277, 0.3484, 0.0044], ["Se", 0.3264, 0.3476, 0.1458], ["W", 0.8272, 0.0151, 0.076], ["Se", 0.4939, 0.681, 0.0041], ["Se", 0.4933, 0.6812, 0.1459], ["W", 0.6616, 0.1811, 0.0765], ["Se", 0.3263, 0.8478, 0.0045], ["Se", 0.3277, 0.8475, 0.1458], ["W", 0.8263, 0.5144, 0.0766], ["Se", 0.4951, 0.181, 0.0057], ["Se", 0.4929, 0.181, 0.1467], ["W", 0.9938, 0.8498, 0.0764], ["Se", 0.6606, 0.5144, 0.0048], ["Se", 0.6594, 0.5152, 0.147], ["W", 0.9928, 0.3473, 0.076], ["Se", 0.6616, 0.0157, 0.0046], ["Se", 0.6596, 0.0129, 0.1471], ["Hf", 0.0542, 0.1898, 0.6186], ["O", 0.7954, 0.9124, 0.5175], ["O", 0.6007, 0.1499, 0.6178], ["O", 0.1513, 0.7453, 0.796], ["Hf", 0.4474, 0.5546, 0.7556], ["O", 0.8408, 0.6104, 0.7085], ["Hf", 0.0265, 0.1129, 0.7694], ["O", 0.1404, 0.3188, 0.3534], ["O", 0.0372, 0.9898, 0.3568], ["Hf", 0.2303, 0.7241, 0.7241], ["O", 0.4746, 0.0363, 0.4462], ["Hf", 0.9263, 0.8042, 0.6712], ["O", 0.6952, 0.5923, 0.4067], ["O", 0.5429, 0.885, 0.3247], ["O", 0.775, 0.906, 0.3895], ["Si", 0.1754, 0.4177, 0.4961], ["O", 0.5367, 0.736, 0.7817], ["O", 0.2969, 0.7152, 0.635], ["O", 0.0602, 0.5699, 0.6842], ["O", 0.9806, 0.0938, 0.4576], ["Hf", 0.2894, 0.9432, 0.486], ["Hf", 0.0698, 0.6317, 0.3905], ["O", 0.425, 0.2618, 0.8818], ["O", 0.2186, 0.1464, 0.783], ["O", 0.4448, 0.533, 0.6709], ["O", 0.4315, 0.1495, 0.5376], ["O", 0.1819, 0.9007, 0.2569], ["O", 0.1196, 0.8694, 0.537], ["O", 0.8561, 0.3353, 0.6004], ["Hf", 0.4854, 0.2416, 0.6245], ["Hf", 0.6003, 0.5636, 0.6101], ["Hf", 0.766, 0.4744, 0.7694], ["O", 0.6522, 0.9527, 0.6675], ["O", 0.6213, 0.2833, 0.8025], ["O", 0.4728, 0.288, 0.4439], ["O", 0.7174, 0.7587, 0.8749], ["O", 0.7403, 0.4097, 0.5133], ["O", 0.5268, 0.4114, 0.3281], ["O", 0.1519, 0.3826, 0.6518], ["O", 0.9564, 0.4838, 0.7968], ["O", 0.8005, 0.1588, 0.2742], ["O", 0.3372, 0.4067, 0.8109], ["O", 0.5146, 0.6858, 0.5827], ["Hf", 0.1409, 0.7522, 0.5954], ["O", 0.938, 0.2027, 0.7059], ["Si", 0.5567, 0.123, 0.7853], ["O", 0.7748, 0.1987, 0.4892], ["O", 0.0584, 0.3233, 0.5418], ["Hf", 0.3103, 0.5513, 0.6217], ["O", 0.258, 0.6735, 0.3567], ["Hf", 0.879, 0.5012, 0.64], ["O", 0.3052, 0.7653, 0.4646], ["O", 0.4367, 0.3739, 0.5777], ["O", 0.343, 0.8703, 0.5587], ["Hf", 0.7376, 0.9856, 0.3163], ["O", 0.9166, 0.8027, 0.4546], ["O", 0.6858, 0.6824, 0.3138], ["O", 0.6619, 0.4279, 0.635], ["O", 0.4218, 0.8715, 0.7172], ["Hf", 0.1918, 0.9535, 0.3367], ["Hf", 0.418, 0.8728, 0.3857], ["O", 0.7039, 0.6338, 0.541], ["O", 0.3571, 0.039, 0.6461], ["O", 0.9692, 0.4647, 0.344], ["O", 0.7907, 0.1298, 0.3808], ["O", 0.244, 0.3397, 0.4633], ["Hf", 0.3353, 0.2507, 0.5089], ["Hf", 0.4715, 0.9474, 0.6324], ["O", 0.4024, 0.2496, 0.6989], ["Hf", 0.4202, 0.2781, 0.7998], ["O", 0.806, 0.955, 0.7699], ["Hf", 0.7316, 0.8914, 0.5991], ["O", 0.3115, 0.5182, 0.2592], ["Hf", 0.4891, 0.2346, 0.3575], ["O", 0.0617, 0.621, 0.894], ["O", 0.4507, 0.567, 0.376], ["O", 0.1574, 0.1517, 0.5593], ["O", 0.9373, 0.689, 0.608], ["O", 0.9509, 0.5715, 0.4602], ["O", 0.634, 0.2613, 0.2908], ["O", 0.8836, 0.6485, 0.8245], ["O", 0.2961, 0.5462, 0.5324], ["O", 0.2129, 0.8602, 0.4058], ["O", 0.8539, 0.912, 0.2799], ["Hf", 0.8624, 0.8382, 0.8199], ["O", 0.5624, 0.8647, 0.4482], ["Hf", 0.7941, 0.6042, 0.477], ["O", 0.9992, 0.7372, 0.3475], ["Hf", 0.7714, 0.1828, 0.6598], ["Hf", 0.2437, 0.0499, 0.713], ["Si", 0.5826, 0.5598, 0.3539], ["O", 0.5766, 0.016, 0.8229], ["O", 0.8262, 0.3652, 0.7095], ["O", 0.2843, 0.1629, 0.3527], ["Hf", 0.4486, 0.7738, 0.5162], ["O", 0.3986, 0.0813, 0.7761], ["Hf", 0.6185, 0.9253, 0.7574], ["O", 0.6351, 0.118, 0.7282], ["Hf", 0.7702, 0.0225, 0.4558], ["Hf", 0.6088, 0.2257, 0.4787], ["O", 0.1115, 0.1098, 0.6837], ["Hf", 0.8053, 0.285, 0.3343], ["Hf", 0.042, 0.4014, 0.7332], ["O", 0.0437, 0.563, 0.5686], ["O", 0.0931, 0.4623, 0.454], ["O", 0.9891, 0.012, 0.8463], ["O", 0.4022, 0.0236, 0.3385], ["Hf", 0.2756, 0.5094, 0.3395], ["O", 0.1424, 0.8365, 0.6777], ["Hf", 0.0021, 0.9607, 0.5139], ["O", 0.2033, 0.0703, 0.4641], ["O", 0.8548, 0.1016, 0.6043], ["O", 0.5806, 0.4806, 0.7722], ["O", 0.5846, 0.9315, 0.5633], ["Hf", 0.8573, 0.7977, 0.361], ["O", 0.9414, 0.9321, 0.6033], ["O", 0.0878, 0.3048, 0.7928], ["O", 0.6736, 0.2848, 0.397], ["Si", 0.0199, 0.6313, 0.8289], ["O", 0.9946, 0.8964, 0.7474], ["O", 0.2565, 0.562, 0.7403], ["O", 0.7261, 0.7424, 0.6548], ["Hf", 0.9261, 0.4017, 0.5152], ["Hf", 0.1332, 0.1708, 0.3979], ["H", 0.9409, 0.9817, 0.2667], ["H", 0.2588, 0.9081, 0.2369], ["H", 0.6126, 0.2026, 0.2583], ["H", 0.3109, 0.4507, 0.2344], ["H", 0.4755, 0.2357, 0.9062], ["H", 0.2342, 0.3659, 0.8097], ["H", 0.1515, 0.6894, 0.9046], ["H", 0.6373, 0.7363, 0.896]]}, "structure_after_r2scan": {"lattice_angstrom": [[11.424, 0.0, 0.0], [-5.712, 9.894, 0.0], [0.0, 0.0, 23.415]], "sites_fractional": [["W", 0.1958, 0.7423, 0.0733], ["Se", 0.8625, 0.4079, 0.0025], ["Se", 0.864, 0.4091, 0.1453], ["W", 0.362, 0.0756, 0.0736], ["Se", 0.0291, 0.7441, 0.0026], ["Se", 0.0284, 0.7416, 0.1445], ["W", 0.1964, 0.2422, 0.0725], ["Se", 0.8642, 0.9098, 0.0018], ["Se", 0.8635, 0.9094, 0.1442], ["W", 0.364, 0.5763, 0.0735], ["Se", 0.0297, 0.2426, 0.0015], ["Se", 0.0303, 0.2423, 0.1446], ["W", 0.5305, 0.9092, 0.073], ["Se", 0.1978, 0.5758, 0.0025], ["Se", 0.1965, 0.5763, 0.1447], ["W", 0.5317, 0.4103, 0.0734], ["Se", 0.1968, 0.0759, 0.0013], ["Se", 0.1964, 0.0777, 0.1448], ["W", 0.6974, 0.7422, 0.0731], ["Se", 0.3647, 0.4098, 0.0018], ["Se", 0.3636, 0.4081, 0.1435], ["W", 0.8633, 0.0759, 0.0731], ["Se", 0.5303, 0.7424, 0.0019], ["Se", 0.5311, 0.7429, 0.1447], ["W", 0.6979, 0.2412, 0.0742], ["Se", 0.3628, 0.9095, 0.002], ["Se", 0.3637, 0.909, 0.1443], ["W", 0.8626, 0.5752, 0.0734], ["Se", 0.5319, 0.2421, 0.0038], ["Se", 0.5301, 0.2421, 0.1449], ["W", 0.0309, 0.9107, 0.0735], ["Se", 0.6971, 0.5755, 0.0016], ["Se", 0.6972, 0.5765, 0.1451], ["W", 0.0301, 0.4091, 0.0734], ["Se", 0.697, 0.0757, 0.0017], ["Se", 0.6963, 0.0737, 0.1449], ["Hf", 0.0437, 0.1742, 0.6189], ["O", 0.7849, 0.8933, 0.5179], ["O", 0.5907, 0.1329, 0.6158], ["O", 0.1404, 0.7219, 0.7983], ["Hf", 0.4362, 0.5381, 0.7568], ["O", 0.8301, 0.5938, 0.7081], ["Hf", 0.016, 0.0967, 0.7691], ["O", 0.1291, 0.3008, 0.3543], ["O", 0.0272, 0.9734, 0.3591], ["Hf", 0.2183, 0.706, 0.7252], ["O", 0.4653, 0.0196, 0.4481], ["Hf", 0.9162, 0.7863, 0.6717], ["O", 0.6807, 0.5724, 0.4094], ["O", 0.5374, 0.8734, 0.3266], ["O", 0.7673, 0.8907, 0.391], ["Si", 0.1664, 0.4015, 0.4965], ["O", 0.528, 0.7198, 0.782], ["O", 0.2869, 0.6976, 0.6354], ["O", 0.0496, 0.5529, 0.6839], ["O", 0.9714, 0.0781, 0.4594], ["Hf", 0.2795, 0.9275, 0.4868], ["Hf", 0.0617, 0.6183, 0.3915], ["O", 0.4146, 0.242, 0.8802], ["O", 0.2075, 0.1295, 0.7828], ["O", 0.4357, 0.5196, 0.6721], ["O", 0.4193, 0.1322, 0.5389], ["O", 0.1724, 0.9092, 0.2553], ["O", 0.11, 0.8524, 0.5379], ["O", 0.8487, 0.3185, 0.6003], ["Hf", 0.4748, 0.2239, 0.6253], ["Hf", 0.5898, 0.5461, 0.6118], ["Hf", 0.7539, 0.4567, 0.7685], ["O", 0.6433, 0.9359, 0.6676], ["O", 0.6089, 0.2652, 0.7999], ["O", 0.4639, 0.2708, 0.4455], ["O", 0.7105, 0.7448, 0.8748], ["O", 0.7313, 0.3934, 0.5148], ["O", 0.5148, 0.395, 0.33], ["O", 0.1433, 0.3666, 0.6522], ["O", 0.9443, 0.4642, 0.7959], ["O", 0.7966, 0.1453, 0.2762], ["O", 0.3253, 0.389, 0.8112], ["O", 0.5047, 0.6668, 0.5827], ["Hf", 0.1323, 0.7344, 0.5958], ["O", 0.9273, 0.187, 0.7052], ["Si", 0.5442, 0.1047, 0.784], ["O", 0.7653, 0.1822, 0.4901], ["O", 0.0498, 0.3071, 0.5423], ["Hf", 0.3014, 0.5349, 0.622], ["O", 0.2497, 0.6605, 0.3581], ["Hf", 0.8684, 0.4837, 0.6394], ["O", 0.2938, 0.7484, 0.466], ["O", 0.4258, 0.3574, 0.5793], ["O", 0.3341, 0.8549, 0.5596], ["Hf", 0.7315, 0.9709, 0.3172], ["O", 0.9074, 0.7851, 0.4558], ["O", 0.672, 0.6662, 0.3172], ["O", 0.6513, 0.4099, 0.6356], ["O", 0.411, 0.8501, 0.7176], ["Hf", 0.1828, 0.9399, 0.3371], ["Hf", 0.4091, 0.8571, 0.3864], ["O", 0.6963, 0.6169, 0.5433], ["O", 0.3477, 0.0216, 0.6475], ["O", 0.9639, 0.4501, 0.3455], ["O", 0.7826, 0.114, 0.3822], ["O", 0.2354, 0.3237, 0.4642], ["Hf", 0.3255, 0.2344, 0.51], ["Hf", 0.4615, 0.9305, 0.6335], ["O", 0.3931, 0.2326, 0.7], ["Hf", 0.4087, 0.2612, 0.7994], ["O", 0.7974, 0.9362, 0.7684], ["Hf", 0.7217, 0.8731, 0.5993], ["O", 0.3067, 0.5103, 0.2624], ["Hf", 0.4807, 0.2189, 0.3586], ["O", 0.031, 0.5949, 0.8966], ["O", 0.4354, 0.547, 0.379], ["O", 0.1483, 0.1355, 0.5606], ["O", 0.9301, 0.6734, 0.6087], ["O", 0.9397, 0.5535, 0.4601], ["O", 0.6273, 0.2473, 0.2931], ["O", 0.8715, 0.6294, 0.8233], ["O", 0.2862, 0.5302, 0.5327], ["O", 0.2026, 0.8457, 0.4071], ["O", 0.8443, 0.8909, 0.2823], ["Hf", 0.8547, 0.8224, 0.82], ["O", 0.5524, 0.8484, 0.4491], ["Hf", 0.7841, 0.5876, 0.4783], ["O", 0.9914, 0.7227, 0.3475], ["Hf", 0.7605, 0.1663, 0.6588], ["Hf", 0.2316, 0.0309, 0.7141], ["Si", 0.5688, 0.5424, 0.3567], ["O", 0.571, 0.002, 0.8215], ["O", 0.8132, 0.3473, 0.7085], ["O", 0.2756, 0.1472, 0.3553], ["Hf", 0.4383, 0.7567, 0.5166], ["O", 0.385, 0.0604, 0.7764], ["Hf", 0.6091, 0.9076, 0.757], ["O", 0.6177, 0.0979, 0.7254], ["Hf", 0.7619, 0.0062, 0.4566], ["Hf", 0.5989, 0.2086, 0.4802], ["O", 0.1014, 0.0938, 0.6837], ["Hf", 0.7986, 0.2698, 0.3356], ["Hf", 0.0319, 0.3844, 0.7332], ["O", 0.0322, 0.5462, 0.568], ["O", 0.0842, 0.4458, 0.4543], ["O", 0.9797, 0.9966, 0.8458], ["O", 0.392, 0.0068, 0.3401], ["Hf", 0.2621, 0.4929, 0.341], ["O", 0.1336, 0.8183, 0.6786], ["Hf", 0.9928, 0.944, 0.515], ["O", 0.1938, 0.0549, 0.4657], ["O", 0.8445, 0.0833, 0.6043], ["O", 0.5693, 0.4647, 0.7716], ["O", 0.5741, 0.9125, 0.5643], ["Hf", 0.8474, 0.7807, 0.3621], ["O", 0.9315, 0.914, 0.6038], ["O", 0.0769, 0.2882, 0.7926], ["O", 0.664, 0.2666, 0.3987], ["Si", 0.0053, 0.6094, 0.83], ["O", 0.9899, 0.8808, 0.7473], ["O", 0.2454, 0.5444, 0.7407], ["O", 0.7165, 0.7254, 0.6557], ["Hf", 0.9163, 0.3845, 0.5147], ["Hf", 0.1236, 0.1543, 0.3989], ["H", 0.9323, 0.9556, 0.2678], ["H", 0.2371, 0.9054, 0.2302], ["H", 0.6067, 0.2004, 0.257], ["H", 0.3288, 0.463, 0.234], ["H", 0.4636, 0.2258, 0.9095], ["H", 0.2224, 0.3472, 0.8104], ["H", 0.1199, 0.6165, 0.9092], ["H", 0.6359, 0.7275, 0.8988]]}, "definitions": "The barrier for holes is the channel's valence edge less the insulator's, and that for electrons is the insulator's conduction edge less the channel's. By our own rule, the glass's valence edge passes over one filled level for every 20 anions, which in oxides usually puts it 0.2 to 0.7 eV under the highest, and with nitrogen can put it further. Its conduction edge passes over up to as many empty levels that are spread over fewer than ten atoms.", "run_times": ["r²SCAN and HSE06 on the channel in our DFT code, 2 runs (3 to 12 atoms): 24 to 45 s each on 16 vCPUs (AMD EPYC, Intel Xeon).", "melt, quench and vibrations of the glass with PET-MAD, 6 runs (99 atoms): 1,576 to 2,757 s each on 4 vCPUs (AMD EPYC).", "r²SCAN relaxation of the glass in our DFT code, 6 runs (99 atoms): 158 to 299 s each on 16 vCPUs (AMD EPYC, Intel Xeon).", "levels of the glass in our DFT code, once with HSE06 and twice with dielectric-dependent PBE0, 6 runs (99 atoms): 419 to 753 s each on 16 vCPUs (AMD EPYC, Intel Xeon).", "melt and quench of the film with PET-MAD, 16 runs (132 atoms): 830 to 1,833 s each on 4 vCPUs (AMD EPYC, Intel Xeon).", "relaxation of the sheet on the film with PET-MAD and D3, 16 runs (168 atoms): 453 to 750 s each on 4 vCPUs (AMD EPYC).", "r²SCAN+rVV10 relaxation of the stack in our DFT code, 16 runs (168 atoms): 106 to 596 s each on 16 vCPUs (AMD EPYC, Intel Xeon)."]}